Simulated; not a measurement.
{"material": "amorphous Si₀.₈Ti₀.₂O₁.₇₁N₀.₁₉ on GaN", "family": "amorphous insulators on GaN and silicon carbide", "design": {"channel": "GaN", "host": "Si", "guest": "Ti", "share": 0.2, "nitrogen": 0.1}, "what": "one periodic stack of amorphous Si₀.₈Ti₀.₂O₁.₇₁N₀.₁₉ and GaN(0001), with two interfaces", "formula": "Ga120Ti8H18N128O77Si32", "method": "Quenched from the melt with the learned potential PET-MAD, and partly relaxed in r²SCAN with the channel's inner planes held. The barriers use this stack's line-up, HSE06 edges for the channel, and dielectric-dependent PBE0 edges for the vibrating glass. The channel is two mirrored halves, whose backs are capped with hydrogen and face each other across a gap.", "check_against_measurements": {"summary": "Barriers for holes were compared with 18 photoemission values from three groups, mostly of simple oxides on GaN. A change of insulator within one group's values was 0.63 eV off, against 1.03 eV for predicting no change, but among the metal oxides alone it was hardly better than predicting no change. Barriers for electrons failed the same check (1.6 eV off, no better than no change), and oxynitrides, the interface's own dipole and the other properties are unchecked.", "properties": {"barrier for holes": {"bar": "missed, with an error in a change of 0.63 eV, where 0.5 was allowed and predicting no change gives 1.03", "least_change_taken_as_resolved": "0.65 eV"}}, "failed": {"barrier for electrons": "an error in a change of 1.63 eV, against a bar of 0.50 and 1.60 for predicting no change"}}, "known_limit": "Against 12 measured cases on GaN and SiC, ten of this method's conduction edges were within about 0.8 eV, as often high as low. MgO's was about 3 eV too low, and that of an oxide of Al and Ti 1.5 eV too high. So a change in the barrier for electrons between insulators was no better than predicting none.", "caveats": ["By our own rule, a cell is partly crystallised if its cations' strongest Bragg peak is over half a perfect crystal's. Glassy ones have 0.15 to 0.4 of it, and some lie between.", "The hybrid's gaps of these glasses can miss those of real films by about 2 eV either way. Silica's is 9.9 eV against a measured 8.9 (Afanas'ev and Stesmans, 2000), and MgO's barriers on GaN are 2.3 eV for holes and 0.1 for electrons, against a measured 1.2 and 2.8 (Supardan and colleagues, 2019)."], "against_photoemission": "This very pair wasn't compared. In the check's SiO₂ on GaN, the barrier for holes is within 0.1 eV of the median of 2 series of measurements (whose values span 1.2 eV). Nitrogen moves the valence edge, and this design may miss by another amount.", "quench_ps": 13.8, "partly_crystallised": false, "strongest_bragg_peak_of_the_cations": 0.252, "barriers_ev": {"electrons": 3.205, "holes": 0.523}, "r2scan_gap_at_one_k_point_ev": 0.434, "largest_force_left_ev_angstrom": 0.11, "structure_from_learned_potential": {"lattice_angstrom": [[9.567, 5.524, 0.0], [-9.567, 5.524, 0.0], [0.0, 0.0, 47.332]], "sites_fractional": [["Ga", 0.9962, 0.501, 0.5928], ["Ga", 0.1637, 0.8348, 0.5925], ["Ga", 0.9967, 0.0164, 0.5917], ["Ga", 0.1654, 0.3412, 0.5947], ["Ga", 0.3415, 0.6711, 0.5943], ["Ga", 0.3196, 0.1565, 0.5921], ["Ga", 0.4963, 0.4941, 0.5945], ["Ga", 0.668, 0.8334, 0.592], ["Ga", 0.4975, 0.9981, 0.589], ["Ga", 0.6596, 0.3306, 0.5901], ["Ga", 0.8269, 0.6685, 0.594], ["Ga", 0.8306, 0.1652, 0.5929], ["N", 0.1678, 0.6686, 0.5811], ["N", 0.327, 0.9951, 0.5781], ["N", 0.1654, 0.1771, 0.5787], ["N", 0.3354, 0.5028, 0.5801], ["N", 0.5023, 0.8338, 0.578], ["N", 0.4896, 0.3253, 0.5793], ["N", 0.6602, 0.6605, 0.5794], ["N", 0.8266, 0.0016, 0.5767], ["N", 0.6643, 0.1685, 0.5772], ["N", 0.8299, 0.5005, 0.5798], ["N", 0.9971, 0.8396, 0.5815], ["N", 0.9969, 0.3355, 0.5801], ["Ga", 0.1678, 0.6671, 0.5385], ["Ga", 0.3325, 0.9997, 0.5372], ["Ga", 0.1665, 0.1688, 0.5378], ["Ga", 0.3339, 0.5002, 0.5388], ["Ga", 0.5008, 0.8328, 0.5374], ["Ga", 0.4981, 0.3325, 0.5379], ["Ga", 0.6654, 0.6654, 0.5383], ["Ga", 0.8319, 0.0003, 0.5369], ["Ga", 0.6673, 0.167, 0.537], ["Ga", 0.8332, 0.5002, 0.538], ["Ga", 0.9993, 0.8344, 0.5387], ["Ga", 0.9997, 0.3329, 0.5385], ["N", 0.0, 0.5, 0.5244], ["N", 0.1667, 0.8333, 0.5244], ["N", 0.0, 0.0, 0.5244], ["N", 0.1667, 0.3333, 0.5244], ["N", 0.3333, 0.6667, 0.5244], ["N", 0.3333, 0.1667, 0.5244], ["N", 0.5, 0.5, 0.5244], ["N", 0.6667, 0.8333, 0.5244], ["N", 0.5, 0.0, 0.5244], ["N", 0.6667, 0.3333, 0.5244], ["N", 0.8333, 0.6667, 0.5244], ["N", 0.8333, 0.1667, 0.5244], ["Ga", 0.0, 0.5, 0.483], ["Ga", 0.1667, 0.8333, 0.483], ["Ga", 0.0, 0.0, 0.483], ["Ga", 0.1667, 0.3333, 0.483], ["Ga", 0.3333, 0.6667, 0.483], ["Ga", 0.3333, 0.1667, 0.483], ["Ga", 0.5, 0.5, 0.483], ["Ga", 0.6667, 0.8333, 0.483], ["Ga", 0.5, 0.0, 0.483], ["Ga", 0.6667, 0.3333, 0.483], ["Ga", 0.8333, 0.6667, 0.483], ["Ga", 0.8333, 0.1667, 0.483], ["N", 0.1667, 0.6667, 0.4695], ["N", 0.3333, 1.0, 0.4695], ["N", 0.1667, 0.1667, 0.4695], ["N", 0.3333, 0.5, 0.4695], ["N", 0.5, 0.8333, 0.4695], ["N", 0.5, 0.3333, 0.4695], ["N", 0.6667, 0.6667, 0.4695], ["N", 0.8333, 1.0, 0.4695], ["N", 0.6667, 0.1667, 0.4695], ["N", 0.8333, 0.5, 0.4695], ["N", 0.0, 0.8333, 0.4695], ["N", 1.0, 0.3333, 0.4695], ["Ga", 0.1667, 0.6667, 0.4282], ["Ga", 0.3333, 1.0, 0.4282], ["Ga", 0.1667, 0.1667, 0.4282], ["Ga", 0.3333, 0.5, 0.4282], ["Ga", 0.5, 0.8333, 0.4282], ["Ga", 0.5, 0.3333, 0.4282], ["Ga", 0.6667, 0.6667, 0.4282], ["Ga", 0.8333, 1.0, 0.4282], ["Ga", 0.6667, 0.1667, 0.4282], ["Ga", 0.8333, 0.5, 0.4282], ["Ga", 0.0, 0.8333, 0.4282], ["Ga", 1.0, 0.3333, 0.4282], ["N", 0.0, 0.5, 0.4146], ["N", 0.1667, 0.8333, 0.4146], ["N", 0.0, 0.0, 0.4146], ["N", 0.1667, 0.3333, 0.4146], ["N", 0.3333, 0.6667, 0.4146], ["N", 0.3333, 0.1667, 0.4146], ["N", 0.5, 0.5, 0.4146], ["N", 0.6667, 0.8333, 0.4146], ["N", 0.5, 0.0, 0.4146], ["N", 0.6667, 0.3333, 0.4146], ["N", 0.8333, 0.6667, 0.4146], ["N", 0.8333, 0.1667, 0.4146], ["Ga", 0.0, 0.5, 0.3733], ["Ga", 0.1667, 0.8333, 0.3733], ["Ga", 0.0, 0.0, 0.3733], ["Ga", 0.1667, 0.3333, 0.3733], ["Ga", 0.3333, 0.6667, 0.3733], ["Ga", 0.3333, 0.1667, 0.3733], ["Ga", 0.5, 0.5, 0.3733], ["Ga", 0.6667, 0.8333, 0.3733], ["Ga", 0.5, 0.0, 0.3733], ["Ga", 0.6667, 0.3333, 0.3733], ["Ga", 0.8333, 0.6667, 0.3733], ["Ga", 0.8333, 0.1667, 0.3733], ["N", 0.1667, 0.6667, 0.3598], ["N", 0.3333, 1.0, 0.3598], ["N", 0.1667, 0.1667, 0.3598], ["N", 0.3333, 0.5, 0.3598], ["N", 0.5, 0.8333, 0.3598], ["N", 0.5, 0.3333, 0.3598], ["N", 0.6667, 0.6667, 0.3598], ["N", 0.8333, 1.0, 0.3598], ["N", 0.6667, 0.1667, 0.3598], ["N", 0.8333, 0.5, 0.3598], ["N", 0.0, 0.8333, 0.3598], ["N", 1.0, 0.3333, 0.3598], ["H", 0.3333, 1.0, 0.3382], ["H", 0.1667, 0.1667, 0.3382], ["H", 0.3333, 0.5, 0.3382], ["H", 0.5, 0.8333, 0.3382], ["H", 0.6667, 0.6667, 0.3382], ["H", 0.6667, 0.1667, 0.3382], ["H", 0.8333, 0.5, 0.3382], ["H", 0.0, 0.8333, 0.3382], ["H", 1.0, 0.3333, 0.3382], ["Ga", 0.9997, 0.5039, 0.9993], ["Ga", 0.1748, 0.8375, 0.0005], ["Ga", 0.9858, 0.9909, 0.9969], ["Ga", 0.1654, 0.3314, 0.0034], ["Ga", 0.3397, 0.6666, 0.0009], ["Ga", 0.319, 0.1566, 0.0017], ["Ga", 0.4992, 0.5022, 0.9984], ["Ga", 0.6892, 0.8452, 0.9975], ["Ga", 0.5058, 0.9911, 0.002], ["Ga", 0.6678, 0.3305, 0.0021], ["Ga", 0.8334, 0.6685, 0.9967], ["Ga", 0.8342, 0.1668, 0.0083], ["N", 0.169, 0.6675, 0.0126], ["N", 0.3405, 0.9993, 0.0143], ["N", 0.1547, 0.1615, 0.0146], ["N", 0.3328, 0.4978, 0.0147], ["N", 0.5098, 0.8276, 0.0143], ["N", 0.496, 0.3287, 0.0106], ["N", 0.6669, 0.6649, 0.0122], ["N", 0.8359, 0.007, 0.0178], ["N", 0.6655, 0.1661, 0.0149], ["N", 0.8305, 0.5, 0.0126], ["N", 0.0041, 0.8314, 0.0119], ["N", 0.9997, 0.3381, 0.0136], ["Ga", 0.1674, 0.6673, 0.0546], ["Ga", 0.3339, 0.9993, 0.0554], ["Ga", 0.1635, 0.1647, 0.0553], ["Ga", 0.3344, 0.5007, 0.0554], ["Ga", 0.5024, 0.8321, 0.055], ["Ga", 0.499, 0.3335, 0.0543], ["Ga", 0.667, 0.6671, 0.0536], ["Ga", 0.8334, 0.9985, 0.0571], ["Ga", 0.665, 0.1661, 0.0565], ["Ga", 0.8335, 0.5018, 0.0545], ["Ga", 0.0002, 0.8333, 0.0538], ["Ga", 0.0013, 0.3354, 0.0559], ["N", 0.0, 0.5, 0.0684], ["N", 0.1667, 0.8333, 0.0684], ["N", 0.0, 0.0, 0.0684], ["N", 0.1667, 0.3333, 0.0684], ["N", 0.3333, 0.6667, 0.0684], ["N", 0.3333, 0.1667, 0.0684], ["N", 0.5, 0.5, 0.0684], ["N", 0.6667, 0.8333, 0.0684], ["N", 0.5, 0.0, 0.0684], ["N", 0.6667, 0.3333, 0.0684], ["N", 0.8333, 0.6667, 0.0684], ["N", 0.8333, 0.1667, 0.0684], ["Ga", 0.0, 0.5, 0.1097], ["Ga", 0.1667, 0.8333, 0.1097], ["Ga", 0.0, 0.0, 0.1097], ["Ga", 0.1667, 0.3333, 0.1097], ["Ga", 0.3333, 0.6667, 0.1097], ["Ga", 0.3333, 0.1667, 0.1097], ["Ga", 0.5, 0.5, 0.1097], ["Ga", 0.6667, 0.8333, 0.1097], ["Ga", 0.5, 0.0, 0.1097], ["Ga", 0.6667, 0.3333, 0.1097], ["Ga", 0.8333, 0.6667, 0.1097], ["Ga", 0.8333, 0.1667, 0.1097], ["N", 0.1667, 0.6667, 0.1233], ["N", 0.3333, 1.0, 0.1233], ["N", 0.1667, 0.1667, 0.1233], ["N", 0.3333, 0.5, 0.1233], ["N", 0.5, 0.8333, 0.1233], ["N", 0.5, 0.3333, 0.1233], ["N", 0.6667, 0.6667, 0.1233], ["N", 0.8333, 1.0, 0.1233], ["N", 0.6667, 0.1667, 0.1233], ["N", 0.8333, 0.5, 0.1233], ["N", 0.0, 0.8333, 0.1233], ["N", 1.0, 0.3333, 0.1233], ["Ga", 0.1667, 0.6667, 0.1646], ["Ga", 0.3333, 1.0, 0.1646], ["Ga", 0.1667, 0.1667, 0.1646], ["Ga", 0.3333, 0.5, 0.1646], ["Ga", 0.5, 0.8333, 0.1646], ["Ga", 0.5, 0.3333, 0.1646], ["Ga", 0.6667, 0.6667, 0.1646], ["Ga", 0.8333, 1.0, 0.1646], ["Ga", 0.6667, 0.1667, 0.1646], ["Ga", 0.8333, 0.5, 0.1646], ["Ga", 0.0, 0.8333, 0.1646], ["Ga", 1.0, 0.3333, 0.1646], ["N", 0.0, 0.5, 0.1781], ["N", 0.1667, 0.8333, 0.1781], ["N", 0.0, 0.0, 0.1781], ["N", 0.1667, 0.3333, 0.1781], ["N", 0.3333, 0.6667, 0.1781], ["N", 0.3333, 0.1667, 0.1781], ["N", 0.5, 0.5, 0.1781], ["N", 0.6667, 0.8333, 0.1781], ["N", 0.5, 0.0, 0.1781], ["N", 0.6667, 0.3333, 0.1781], ["N", 0.8333, 0.6667, 0.1781], ["N", 0.8333, 0.1667, 0.1781], ["Ga", 0.0, 0.5, 0.2195], ["Ga", 0.1667, 0.8333, 0.2195], ["Ga", 0.0, 0.0, 0.2195], ["Ga", 0.1667, 0.3333, 0.2195], ["Ga", 0.3333, 0.6667, 0.2195], ["Ga", 0.3333, 0.1667, 0.2195], ["Ga", 0.5, 0.5, 0.2195], ["Ga", 0.6667, 0.8333, 0.2195], ["Ga", 0.5, 0.0, 0.2195], ["Ga", 0.6667, 0.3333, 0.2195], ["Ga", 0.8333, 0.6667, 0.2195], ["Ga", 0.8333, 0.1667, 0.2195], ["N", 0.1667, 0.6667, 0.233], ["N", 0.3333, 1.0, 0.233], ["N", 0.1667, 0.1667, 0.233], ["N", 0.3333, 0.5, 0.233], ["N", 0.5, 0.8333, 0.233], ["N", 0.5, 0.3333, 0.233], ["N", 0.6667, 0.6667, 0.233], ["N", 0.8333, 1.0, 0.233], ["N", 0.6667, 0.1667, 0.233], ["N", 0.8333, 0.5, 0.233], ["N", 0.0, 0.8333, 0.233], ["N", 1.0, 0.3333, 0.233], ["H", 0.3333, 1.0, 0.2546], ["H", 0.1667, 0.1667, 0.2546], ["H", 0.3333, 0.5, 0.2546], ["H", 0.5, 0.8333, 0.2546], ["H", 0.6667, 0.6667, 0.2546], ["H", 0.6667, 0.1667, 0.2546], ["H", 0.8333, 0.5, 0.2546], ["H", 0.0, 0.8333, 0.2546], ["H", 1.0, 0.3333, 0.2546], ["O", 0.6745, 0.1034, 0.8319], ["N", 0.8366, 0.9102, 0.9692], ["O", 0.7569, 0.7182, 0.6808], ["N", 0.2053, 0.6169, 0.6689], ["Ti", 0.559, 0.1729, 0.842], ["O", 0.0227, 0.4316, 0.8107], ["Si", 0.9586, 0.1494, 0.7518], ["Si", 0.1017, 0.4465, 0.6535], ["O", 0.0129, 0.3033, 0.7648], ["O", 0.6907, 0.7529, 0.9228], ["O", 0.9576, 0.2801, 0.9346], ["O", 0.5009, 0.4535, 0.6323], ["O", 0.2002, 0.14, 0.8247], ["O", 0.769, 0.7783, 0.8623], ["Si", 0.091, 0.0198, 0.9066], ["O", 0.0, 0.6814, 0.8076], ["Si", 0.3378, 0.1479, 0.6973], ["Si", 0.5184, 0.9767, 0.892], ["O", 0.7838, 0.1868, 0.6291], ["O", 0.2083, 0.0172, 0.6811], ["O", 0.4508, 0.1475, 0.9516], ["O", 0.1809, 0.4015, 0.6315], ["O", 0.2867, 0.2163, 0.7219], ["Si", 0.3553, 0.252, 0.812], ["Ti", 0.6387, 0.7666, 0.8864], ["O", 0.4052, 0.3835, 0.8342], ["O", 0.1026, 0.1637, 0.9192], ["Si", 0.3927, 0.8289, 0.9473], ["Si", 0.0908, 0.5025, 0.8405], ["Ti", 0.7613, 0.6931, 0.7448], ["O", 0.3204, 0.2896, 0.7801], ["O", 0.7004, 0.8061, 0.7245], ["O", 0.5249, 0.0238, 0.7624], ["Si", 0.6326, 0.1503, 0.6394], ["O", 0.6102, 0.2873, 0.6314], ["O", 0.9762, 0.495, 0.9612], ["Si", 0.81, 0.6244, 0.6646], ["O", 0.6872, 0.3328, 0.863], ["O", 0.9806, 0.9073, 0.6527], ["Si", 0.1171, 0.9944, 0.8404], ["Ti", 0.7283, 0.3679, 0.7433], ["O", 0.2357, 0.0226, 0.9156], ["N", 0.4665, 0.194, 0.8143], ["O", 0.7329, 0.8376, 0.6277], ["O", 0.7262, 0.2668, 0.9588], ["O", 0.7822, 0.2833, 0.7191], ["O", 0.6092, 0.112, 0.9134], ["O", 0.8406, 0.2169, 0.8762], ["Si", 0.8255, 0.8806, 0.8346], ["O", 0.0419, 0.5576, 0.7601], ["O", 0.7051, 0.8251, 0.8115], ["O", 0.5457, 0.2682, 0.752], ["O", 0.4078, 0.8488, 0.9134], ["Ti", 0.8446, 0.1948, 0.6932], ["O", 0.2031, 0.0606, 0.9702], ["Si", 0.8286, 0.8013, 0.9426], ["O", 0.2908, 0.0563, 0.7607], ["Ti", 0.0566, 0.7216, 0.7713], ["Ti", 0.3767, 0.5198, 0.8447], ["N", 0.6378, 0.9375, 0.8787], ["O", 0.8275, 0.6359, 0.6312], ["O", 0.8292, 0.6686, 0.9581], ["Si", 0.8294, 0.3591, 0.8772], ["O", 0.0194, 0.5257, 0.6335], ["O", 0.1986, 0.6702, 0.8369], ["O", 0.9412, 0.7826, 0.756], ["Si", 0.5765, 0.7104, 0.7928], ["O", 0.4085, 0.716, 0.6303], ["O", 0.2318, 0.8194, 0.7879], ["O", 0.962, 0.0896, 0.6254], ["O", 0.1927, 0.9014, 0.8399], ["N", 0.5371, 0.9703, 0.9631], ["N", 0.9811, 0.3284, 0.6746], ["O", 0.451, 0.0313, 0.8693], ["O", 0.7877, 0.9651, 0.6747], ["O", 0.4601, 0.499, 0.9602], ["O", 0.4313, 0.2623, 0.6735], ["O", 0.8664, 0.0365, 0.8447], ["O", 0.4995, 0.0166, 0.6272], ["Si", 0.3859, 0.7303, 0.6632], ["O", 0.4455, 0.6271, 0.8136], ["Si", 0.1461, 0.9639, 0.65], ["O", 0.5287, 0.7864, 0.7699], ["O", 0.8069, 0.3601, 0.7767], ["Si", 0.972, 0.4114, 0.7783], ["Si", 0.5855, 0.1239, 0.946], ["O", 0.8386, 0.4083, 0.9105], ["Si", 0.2867, 0.0249, 0.947], ["N", 0.4264, 0.0744, 0.7129], ["Si", 0.2424, 0.1728, 0.7554], ["Si", 0.447, 0.1002, 0.7491], ["Si", 0.1122, 0.3022, 0.9313], ["Si", 0.6805, 0.8058, 0.69], ["O", 0.9642, 0.6535, 0.6766], ["O", 0.0759, 0.1066, 0.759], ["O", 0.401, 0.8765, 0.6754], ["O", 0.2634, 0.8678, 0.9576], ["Si", 0.5088, 0.0087, 0.694], ["O", 0.5161, 0.7266, 0.6803], ["O", 0.642, 0.6307, 0.7749], ["O", 0.2468, 0.4479, 0.9189], ["O", 0.939, 0.1457, 0.7184], ["O", 0.1867, 0.36, 0.964], ["O", 0.9655, 0.8864, 0.9219], ["Ti", 0.6301, 0.947, 0.7514], ["Si", 0.3309, 0.5137, 0.949], ["Si", 0.8649, 0.9551, 0.6449], ["O", 0.9706, 0.8984, 0.8241], ["O", 0.972, 0.4811, 0.863], ["Si", 0.8797, 0.3716, 0.9402], ["O", 0.6874, 0.4657, 0.672], ["N", 0.3449, 0.6674, 0.96], ["Si", 0.087, 0.6639, 0.6562], ["O", 0.2323, 0.0757, 0.6263], ["O", 0.7504, 0.5382, 0.7318], ["O", 0.6326, 0.1334, 0.6737], ["O", 0.0862, 0.0169, 0.8731], ["O", 0.6077, 0.9728, 0.7131], ["Si", 0.164, 0.774, 0.8194], ["O", 0.1905, 0.4448, 0.8517], ["Si", 0.7555, 0.0758, 0.8572], ["O", 0.8059, 0.0405, 0.7655], ["O", 0.4767, 0.6156, 0.8761], ["O", 0.151, 0.817, 0.6386], ["Si", 0.5516, 0.373, 0.6527]]}, "structure_after_r2scan": {"lattice_angstrom": [[9.567, 5.524, 0.0], [-9.567, 5.524, 0.0], [0.0, 0.0, 47.332]], "sites_fractional": [["Ga", 0.999, 0.5001, 0.5931], ["Ga", 0.1668, 0.8345, 0.5928], ["Ga", 0.9988, 0.0146, 0.5921], ["Ga", 0.1681, 0.3395, 0.5943], ["Ga", 0.345, 0.6704, 0.5946], ["Ga", 0.3223, 0.1556, 0.5922], ["Ga", 0.499, 0.493, 0.595], ["Ga", 0.6708, 0.8324, 0.5924], ["Ga", 0.5003, 0.9976, 0.5892], ["Ga", 0.6621, 0.3296, 0.5903], ["Ga", 0.8294, 0.6676, 0.5942], ["Ga", 0.8328, 0.1656, 0.592], ["N", 0.1707, 0.6682, 0.5812], ["N", 0.3302, 0.9946, 0.5781], ["N", 0.1678, 0.1752, 0.5787], ["N", 0.3384, 0.5022, 0.5802], ["N", 0.5053, 0.8334, 0.5782], ["N", 0.4922, 0.3245, 0.5794], ["N", 0.6624, 0.6593, 0.5795], ["N", 0.8293, 0.0013, 0.5768], ["N", 0.6659, 0.1681, 0.577], ["N", 0.8323, 0.4993, 0.5798], ["N", 0.9997, 0.8387, 0.5815], ["N", 0.0002, 0.3355, 0.5798], ["Ga", 0.1682, 0.6671, 0.5388], ["Ga", 0.3329, 0.9995, 0.5373], ["Ga", 0.1667, 0.1686, 0.5379], ["Ga", 0.3346, 0.5004, 0.5389], ["Ga", 0.5011, 0.8327, 0.5377], ["Ga", 0.4984, 0.3325, 0.5381], ["Ga", 0.6656, 0.6652, 0.5385], ["Ga", 0.8321, 0.0001, 0.5371], ["Ga", 0.6672, 0.1671, 0.537], ["Ga", 0.8335, 0.5, 0.5383], ["Ga", 0.9996, 0.8342, 0.5389], ["Ga", 0.0002, 0.3333, 0.5385], ["N", 0.0, 0.5, 0.5244], ["N", 0.1667, 0.8333, 0.5244], ["N", 0.0, 0.0, 0.5244], ["N", 0.1667, 0.3333, 0.5244], ["N", 0.3333, 0.6667, 0.5244], ["N", 0.3333, 0.1667, 0.5244], ["N", 0.5, 0.5, 0.5244], ["N", 0.6667, 0.8333, 0.5244], ["N", 0.5, 0.0, 0.5244], ["N", 0.6667, 0.3333, 0.5244], ["N", 0.8333, 0.6667, 0.5244], ["N", 0.8333, 0.1667, 0.5244], ["Ga", 0.0, 0.5, 0.483], ["Ga", 0.1667, 0.8333, 0.483], ["Ga", 0.0, 0.0, 0.483], ["Ga", 0.1667, 0.3333, 0.483], ["Ga", 0.3333, 0.6667, 0.483], ["Ga", 0.3333, 0.1667, 0.483], ["Ga", 0.5, 0.5, 0.483], ["Ga", 0.6667, 0.8333, 0.483], ["Ga", 0.5, 0.0, 0.483], ["Ga", 0.6667, 0.3333, 0.483], ["Ga", 0.8333, 0.6667, 0.483], ["Ga", 0.8333, 0.1667, 0.483], ["N", 0.1667, 0.6667, 0.4695], ["N", 0.3333, 1.0, 0.4695], ["N", 0.1667, 0.1667, 0.4695], ["N", 0.3333, 0.5, 0.4695], ["N", 0.5, 0.8333, 0.4695], ["N", 0.5, 0.3333, 0.4695], ["N", 0.6667, 0.6667, 0.4695], ["N", 0.8333, 1.0, 0.4695], ["N", 0.6667, 0.1667, 0.4695], ["N", 0.8333, 0.5, 0.4695], ["N", 0.0, 0.8333, 0.4695], ["N", 1.0, 0.3333, 0.4695], ["Ga", 0.1667, 0.6667, 0.4282], ["Ga", 0.3333, 1.0, 0.4282], ["Ga", 0.1667, 0.1667, 0.4282], ["Ga", 0.3333, 0.5, 0.4282], ["Ga", 0.5, 0.8333, 0.4282], ["Ga", 0.5, 0.3333, 0.4282], ["Ga", 0.6667, 0.6667, 0.4282], ["Ga", 0.8333, 1.0, 0.4282], ["Ga", 0.6667, 0.1667, 0.4282], ["Ga", 0.8333, 0.5, 0.4282], ["Ga", 0.0, 0.8333, 0.4282], ["Ga", 1.0, 0.3333, 0.4282], ["N", 0.0, 0.5, 0.4146], ["N", 0.1667, 0.8333, 0.4146], ["N", 0.0, 0.0, 0.4146], ["N", 0.1667, 0.3333, 0.4146], ["N", 0.3333, 0.6667, 0.4146], ["N", 0.3333, 0.1667, 0.4146], ["N", 0.5, 0.5, 0.4146], ["N", 0.6667, 0.8333, 0.4146], ["N", 0.5, 0.0, 0.4146], ["N", 0.6667, 0.3333, 0.4146], ["N", 0.8333, 0.6667, 0.4146], ["N", 0.8333, 0.1667, 0.4146], ["Ga", 0.0, 0.5, 0.3733], ["Ga", 0.1667, 0.8333, 0.3733], ["Ga", 0.0, 0.0, 0.3733], ["Ga", 0.1667, 0.3333, 0.3733], ["Ga", 0.3333, 0.6667, 0.3733], ["Ga", 0.3333, 0.1667, 0.3733], ["Ga", 0.5, 0.5, 0.3733], ["Ga", 0.6667, 0.8333, 0.3733], ["Ga", 0.5, 0.0, 0.3733], ["Ga", 0.6667, 0.3333, 0.3733], ["Ga", 0.8333, 0.6667, 0.3733], ["Ga", 0.8333, 0.1667, 0.3733], ["N", 0.1667, 0.6667, 0.3598], ["N", 0.3333, 1.0, 0.3598], ["N", 0.1667, 0.1667, 0.3598], ["N", 0.3333, 0.5, 0.3598], ["N", 0.5, 0.8333, 0.3598], ["N", 0.5, 0.3333, 0.3598], ["N", 0.6667, 0.6667, 0.3598], ["N", 0.8333, 1.0, 0.3598], ["N", 0.6667, 0.1667, 0.3598], ["N", 0.8333, 0.5, 0.3598], ["N", 0.0, 0.8333, 0.3598], ["N", 1.0, 0.3333, 0.3598], ["H", 0.3333, 1.0, 0.3382], ["H", 0.1667, 0.1667, 0.3382], ["H", 0.3333, 0.5, 0.3382], ["H", 0.5, 0.8333, 0.3382], ["H", 0.6667, 0.6667, 0.3382], ["H", 0.6667, 0.1667, 0.3382], ["H", 0.8333, 0.5, 0.3382], ["H", 0.0, 0.8333, 0.3382], ["H", 1.0, 0.3333, 0.3382], ["Ga", 0.0004, 0.5044, 0.9988], ["Ga", 0.1755, 0.8385, 0.9999], ["Ga", 0.9866, 0.9918, 0.9967], ["Ga", 0.1666, 0.3327, 0.0031], ["Ga", 0.3406, 0.6676, 0.0004], ["Ga", 0.3202, 0.1574, 0.0013], ["Ga", 0.5, 0.503, 0.998], ["Ga", 0.6908, 0.8467, 0.9973], ["Ga", 0.5063, 0.9917, 0.0016], ["Ga", 0.6692, 0.3309, 0.0012], ["Ga", 0.8346, 0.6692, 0.9965], ["Ga", 0.8345, 0.167, 0.0074], ["N", 0.1698, 0.6684, 0.0124], ["N", 0.3411, 0.0001, 0.0142], ["N", 0.1565, 0.1629, 0.0144], ["N", 0.3341, 0.4992, 0.0145], ["N", 0.5104, 0.8285, 0.0142], ["N", 0.4973, 0.3296, 0.0104], ["N", 0.6679, 0.6658, 0.0121], ["N", 0.8369, 0.0081, 0.0178], ["N", 0.6661, 0.1665, 0.0148], ["N", 0.8314, 0.5005, 0.0125], ["N", 0.0051, 0.8326, 0.012], ["N", 0.0005, 0.3386, 0.0135], ["Ga", 0.1674, 0.6675, 0.0543], ["Ga", 0.334, 0.9994, 0.0552], ["Ga", 0.1634, 0.1648, 0.055], ["Ga", 0.3346, 0.5009, 0.0552], ["Ga", 0.5025, 0.8321, 0.0547], ["Ga", 0.4992, 0.3337, 0.054], ["Ga", 0.667, 0.6672, 0.0534], ["Ga", 0.8333, 0.9988, 0.057], ["Ga", 0.6651, 0.1661, 0.0562], ["Ga", 0.8334, 0.5017, 0.0542], ["Ga", 0.0003, 0.8334, 0.0536], ["Ga", 0.0012, 0.3353, 0.0556], ["N", 0.0, 0.5, 0.0684], ["N", 0.1667, 0.8333, 0.0684], ["N", 0.0, 0.0, 0.0684], ["N", 0.1667, 0.3333, 0.0684], ["N", 0.3333, 0.6667, 0.0684], ["N", 0.3333, 0.1667, 0.0684], ["N", 0.5, 0.5, 0.0684], ["N", 0.6667, 0.8333, 0.0684], ["N", 0.5, 0.0, 0.0684], ["N", 0.6667, 0.3333, 0.0684], ["N", 0.8333, 0.6667, 0.0684], ["N", 0.8333, 0.1667, 0.0684], ["Ga", 0.0, 0.5, 0.1097], ["Ga", 0.1667, 0.8333, 0.1097], ["Ga", 0.0, 0.0, 0.1097], ["Ga", 0.1667, 0.3333, 0.1097], ["Ga", 0.3333, 0.6667, 0.1097], ["Ga", 0.3333, 0.1667, 0.1097], ["Ga", 0.5, 0.5, 0.1097], ["Ga", 0.6667, 0.8333, 0.1097], ["Ga", 0.5, 0.0, 0.1097], ["Ga", 0.6667, 0.3333, 0.1097], ["Ga", 0.8333, 0.6667, 0.1097], ["Ga", 0.8333, 0.1667, 0.1097], ["N", 0.1667, 0.6667, 0.1233], ["N", 0.3333, 1.0, 0.1233], ["N", 0.1667, 0.1667, 0.1233], ["N", 0.3333, 0.5, 0.1233], ["N", 0.5, 0.8333, 0.1233], ["N", 0.5, 0.3333, 0.1233], ["N", 0.6667, 0.6667, 0.1233], ["N", 0.8333, 1.0, 0.1233], ["N", 0.6667, 0.1667, 0.1233], ["N", 0.8333, 0.5, 0.1233], ["N", 0.0, 0.8333, 0.1233], ["N", 1.0, 0.3333, 0.1233], ["Ga", 0.1667, 0.6667, 0.1646], ["Ga", 0.3333, 1.0, 0.1646], ["Ga", 0.1667, 0.1667, 0.1646], ["Ga", 0.3333, 0.5, 0.1646], ["Ga", 0.5, 0.8333, 0.1646], ["Ga", 0.5, 0.3333, 0.1646], ["Ga", 0.6667, 0.6667, 0.1646], ["Ga", 0.8333, 1.0, 0.1646], ["Ga", 0.6667, 0.1667, 0.1646], ["Ga", 0.8333, 0.5, 0.1646], ["Ga", 0.0, 0.8333, 0.1646], ["Ga", 1.0, 0.3333, 0.1646], ["N", 0.0, 0.5, 0.1781], ["N", 0.1667, 0.8333, 0.1781], ["N", 0.0, 0.0, 0.1781], ["N", 0.1667, 0.3333, 0.1781], ["N", 0.3333, 0.6667, 0.1781], ["N", 0.3333, 0.1667, 0.1781], ["N", 0.5, 0.5, 0.1781], ["N", 0.6667, 0.8333, 0.1781], ["N", 0.5, 0.0, 0.1781], ["N", 0.6667, 0.3333, 0.1781], ["N", 0.8333, 0.6667, 0.1781], ["N", 0.8333, 0.1667, 0.1781], ["Ga", 0.0, 0.5, 0.2195], ["Ga", 0.1667, 0.8333, 0.2195], ["Ga", 0.0, 0.0, 0.2195], ["Ga", 0.1667, 0.3333, 0.2195], ["Ga", 0.3333, 0.6667, 0.2195], ["Ga", 0.3333, 0.1667, 0.2195], ["Ga", 0.5, 0.5, 0.2195], ["Ga", 0.6667, 0.8333, 0.2195], ["Ga", 0.5, 0.0, 0.2195], ["Ga", 0.6667, 0.3333, 0.2195], ["Ga", 0.8333, 0.6667, 0.2195], ["Ga", 0.8333, 0.1667, 0.2195], ["N", 0.1667, 0.6667, 0.233], ["N", 0.3333, 1.0, 0.233], ["N", 0.1667, 0.1667, 0.233], ["N", 0.3333, 0.5, 0.233], ["N", 0.5, 0.8333, 0.233], ["N", 0.5, 0.3333, 0.233], ["N", 0.6667, 0.6667, 0.233], ["N", 0.8333, 1.0, 0.233], ["N", 0.6667, 0.1667, 0.233], ["N", 0.8333, 0.5, 0.233], ["N", 0.0, 0.8333, 0.233], ["N", 1.0, 0.3333, 0.233], ["H", 0.3333, 1.0, 0.2546], ["H", 0.1667, 0.1667, 0.2546], ["H", 0.3333, 0.5, 0.2546], ["H", 0.5, 0.8333, 0.2546], ["H", 0.6667, 0.6667, 0.2546], ["H", 0.6667, 0.1667, 0.2546], ["H", 0.8333, 0.5, 0.2546], ["H", 0.0, 0.8333, 0.2546], ["H", 1.0, 0.3333, 0.2546], ["O", 0.6839, 0.1005, 0.8316], ["N", 0.8382, 0.9143, 0.969], ["O", 0.7645, 0.7133, 0.68], ["N", 0.215, 0.6134, 0.6683], ["Ti", 0.572, 0.1741, 0.8415], ["O", 0.038, 0.4278, 0.8115], ["Si", 0.9714, 0.1469, 0.7521], ["Si", 0.1095, 0.4416, 0.6538], ["O", 0.0246, 0.3019, 0.7645], ["O", 0.6911, 0.7526, 0.9235], ["O", 0.9595, 0.2794, 0.9348], ["O", 0.509, 0.4508, 0.6325], ["O", 0.2109, 0.1285, 0.8238], ["O", 0.7763, 0.7773, 0.8629], ["Si", 0.094, 0.0214, 0.9063], ["O", 0.0142, 0.6761, 0.81], ["Si", 0.3494, 0.1425, 0.6978], ["Si", 0.5259, 0.9769, 0.8916], ["O", 0.7917, 0.1883, 0.6283], ["O", 0.2208, 0.0122, 0.6811], ["O", 0.4545, 0.1477, 0.9507], ["O", 0.1865, 0.3972, 0.6311], ["O", 0.2981, 0.2114, 0.7221], ["Si", 0.3664, 0.2423, 0.8119], ["Ti", 0.6439, 0.763, 0.8864], ["O", 0.4159, 0.3701, 0.8352], ["O", 0.1075, 0.1658, 0.9193], ["Si", 0.395, 0.8299, 0.9468], ["Si", 0.1064, 0.4979, 0.8413], ["Ti", 0.779, 0.6921, 0.7459], ["O", 0.3336, 0.2843, 0.7802], ["O", 0.7149, 0.8017, 0.7248], ["O", 0.5375, 0.0174, 0.7621], ["Si", 0.6414, 0.1484, 0.6397], ["O", 0.615, 0.2833, 0.6315], ["O", 0.9772, 0.4957, 0.9609], ["Si", 0.8188, 0.6197, 0.6644], ["O", 0.7031, 0.339, 0.8613], ["O", 0.9897, 0.903, 0.6532], ["Si", 0.1235, 0.9889, 0.8411], ["Ti", 0.7406, 0.3681, 0.7442], ["O", 0.237, 0.0214, 0.9154], ["N", 0.4781, 0.1846, 0.813], ["O", 0.745, 0.8344, 0.6271], ["O", 0.7286, 0.2674, 0.9587], ["O", 0.7927, 0.2823, 0.7195], ["O", 0.6169, 0.1114, 0.9134], ["O", 0.8467, 0.2139, 0.8764], ["Si", 0.8336, 0.8785, 0.835], ["O", 0.0676, 0.5627, 0.762], ["O", 0.7131, 0.8228, 0.8119], ["O", 0.5583, 0.2645, 0.7525], ["O", 0.4123, 0.8507, 0.9131], ["Ti", 0.8548, 0.1933, 0.6945], ["O", 0.2066, 0.0617, 0.9698], ["Si", 0.8309, 0.805, 0.9425], ["O", 0.3019, 0.0499, 0.7604], ["Ti", 0.0745, 0.7223, 0.7741], ["Ti", 0.3892, 0.5092, 0.8449], ["N", 0.643, 0.9343, 0.8785], ["O", 0.8361, 0.6305, 0.6309], ["O", 0.8349, 0.674, 0.9581], ["Si", 0.84, 0.3587, 0.8766], ["O", 0.0282, 0.5227, 0.6334], ["O", 0.2151, 0.666, 0.8387], ["O", 0.9591, 0.7792, 0.7569], ["Si", 0.5887, 0.7038, 0.793], ["O", 0.4189, 0.713, 0.6303], ["O", 0.2466, 0.825, 0.7916], ["O", 0.9694, 0.0854, 0.626], ["O", 0.1942, 0.892, 0.8438], ["N", 0.5391, 0.9703, 0.9629], ["N", 0.9879, 0.3241, 0.6745], ["O", 0.4608, 0.0347, 0.8692], ["O", 0.7948, 0.9587, 0.6748], ["O", 0.4605, 0.4984, 0.9599], ["O", 0.4393, 0.2571, 0.6735], ["O", 0.8744, 0.0344, 0.8449], ["O", 0.509, 0.0143, 0.6273], ["Si", 0.3964, 0.7262, 0.6635], ["O", 0.4571, 0.6135, 0.8134], ["Si", 0.1549, 0.9603, 0.6504], ["O", 0.5399, 0.7767, 0.7695], ["O", 0.8257, 0.366, 0.7769], ["Si", 0.9898, 0.413, 0.779], ["Si", 0.5891, 0.1236, 0.9455], ["O", 0.8424, 0.4069, 0.9101], ["Si", 0.2898, 0.0261, 0.9466], ["N", 0.44, 0.0713, 0.7132], ["Si", 0.2545, 0.1673, 0.7556], ["Si", 0.4603, 0.0962, 0.7497], ["Si", 0.1145, 0.3032, 0.931], ["Si", 0.6903, 0.801, 0.6906], ["O", 0.9727, 0.6492, 0.6763], ["O", 0.0884, 0.1035, 0.759], ["O", 0.4138, 0.8735, 0.6755], ["O", 0.2664, 0.8691, 0.9573], ["Si", 0.5219, 0.0043, 0.6945], ["O", 0.5258, 0.7209, 0.6805], ["O", 0.6598, 0.6274, 0.7759], ["O", 0.2484, 0.4489, 0.9187], ["O", 0.9503, 0.1423, 0.7186], ["O", 0.1882, 0.3613, 0.9638], ["O", 0.9665, 0.8897, 0.9216], ["Ti", 0.6425, 0.94, 0.7518], ["Si", 0.3323, 0.5144, 0.9487], ["Si", 0.8737, 0.9502, 0.6454], ["O", 0.9776, 0.8935, 0.8245], ["O", 0.9882, 0.4776, 0.8639], ["Si", 0.8819, 0.3714, 0.9398], ["O", 0.6963, 0.4612, 0.6719], ["N", 0.3462, 0.6682, 0.9596], ["Si", 0.0964, 0.6602, 0.6561], ["O", 0.2364, 0.0695, 0.626], ["O", 0.7644, 0.5381, 0.7314], ["O", 0.644, 0.1288, 0.6738], ["O", 0.0906, 0.0218, 0.873], ["O", 0.6221, 0.9679, 0.7131], ["Si", 0.1763, 0.7706, 0.8226], ["O", 0.2031, 0.4352, 0.8518], ["Si", 0.7627, 0.0729, 0.8571], ["O", 0.819, 0.0361, 0.7657], ["O", 0.485, 0.6098, 0.8765], ["O", 0.1588, 0.8131, 0.6384], ["Si", 0.5588, 0.3697, 0.653]]}, "definitions": "The barrier for holes is the channel's valence edge less the insulator's, and that for electrons is the insulator's conduction edge less the channel's. By our own rule, the glass's valence edge passes over one filled level for every 20 anions, which in oxides usually puts it 0.2 to 0.7 eV under the highest, and with nitrogen can put it further. Its conduction edge passes over up to as many empty levels that are spread over fewer than ten atoms.", "run_times": ["r²SCAN and HSE06 on the channel's crystal (4 atoms): 11 s on 16 vCPUs (Intel Xeon).", "melt, quench and vibrations of the glass with PET-MAD, 6 runs (116 atoms): 2,561 to 2,648 s each on 4 vCPUs (AMD EPYC).", "r²SCAN relaxation of the glass in the DFT code, 6 runs (116 atoms): 139 to 370 s each on 16 vCPUs (Intel Xeon).", "levels of the glass in the DFT code, once with HSE06 and twice with dielectric-dependent PBE0, 6 runs (116 atoms): 276 to 743 s each on 16 vCPUs (Intel Xeon).", "melt and quench of the insulator on the channel with PET-MAD, 10 runs (293 atoms): 1,291 to 1,917 s each on 16 vCPUs (AMD EPYC).", "r²SCAN relaxation of the stack in the DFT code, 10 runs (383 atoms): 538 to 1,425 s each on 16 vCPUs (Intel Xeon)."]}